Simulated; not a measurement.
{"formula": "CaBrCl", "space_group": "P2_1/m", "property": "electric field gradients and quadrupole couplings", "method": {"name": "r²SCAN+rVV10", "program": "dft", "known_error": "In our tests on 74 crystals, 83 quadrupole couplings of various elements lay typically 10% from the measured ones, and within 25% four times in five, though small ones can be far off."}, "notes": ["The gradients are for atoms at rest. Vzz is the tensor's principal value of largest size. A coupling is the size of eQVzz/h, for the isotope's tabulated quadrupole moment Q (Stone, IAEA, INDC(NDS)-0833, 2021).", "The remaining notes are on the crystal's structure and ground state.", "The gap of a halide in r²SCAN+rVV10 is typically 25 to 35% too narrow, by our tests."], "structure": {"cell": {"a": 6.543, "b": 4.161, "c": 7.212, "beta": 112.73}, "sites": [["Ca", "2e", 0.0023, 0.25, 0.2569], ["Br", "2e", 0.258, 0.25, 0.0084], ["Cl", "2e", 0.7708, 0.25, 0.5041]], "relaxed_in": "r²SCAN+rVV10", "starting_structure": "a calculated one from the Alexandria database"}, "values": {"sites": {"Ca": {"Vzz_1e21_V_per_m2": 1.16, "asymmetry": 0.02, "isotope": "43Ca", "quadrupole_coupling_size_MHz": 1.15, "highest_NQR_line_MHz": 0.246}, "Br": {"Vzz_1e21_V_per_m2": -2.72, "asymmetry": 0.44, "isotope": "79Br", "quadrupole_coupling_size_MHz": 20.3, "highest_NQR_line_MHz": 10.5}, "Cl": {"Vzz_1e21_V_per_m2": -1.73, "asymmetry": 0.29, "Vzz_axis": "at 58° to its shortest bond (to Ca)", "isotope": "35Cl", "quadrupole_coupling_size_MHz": 3.41, "highest_NQR_line_MHz": 1.73}}}, "ground_state": {"method": "r²SCAN+rVV10", "program": "dft", "energy_above_hull_meV_per_atom": 18, "magnetic_order": "none"}, "notes_on_the_results": {"notes": ["By Löwdin's projections, Cl's p orbital along the axis of Vzz holds 1.86 electrons, and the two across it 1.84 each on average. These counts move charge from anions to cations, so they compare only between sites with like neighbours, and to about 0.03 electron. In our tests an imbalance of under 0.2 electron followed the gradient poorly."]}, "run_times": {"this_property": ["r²SCAN+rVV10 single point with electric field gradients (6 atoms, 200 k-points): 17 s on 4 vCPUs (Intel Xeon).", "r²SCAN+rVV10 single point (6 atoms, 200 k-points): 28 s on 4 vCPUs (Intel Xeon).", "Together these used 3.0 vCPU-minutes."]}}